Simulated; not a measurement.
{"formula": "Mg5Ag3", "space_group": "I4/mcm", "property": "optical response and colour of a metal", "method": {"name": "r²SCAN", "program": "dft", "known_error": "In our tests on 21 metals, its reflectance near 633 nm missed the measured one by 4 percentage points in the median, but by 19 to 28 in copper, TiN and AuAl₂, and in an earlier test by 38 in VN."}, "notes": ["The spectrum is that of independent particles, without local fields or spin–orbit coupling. The free electrons' damping isn't calculated, but taken as 0.1 eV. The transitions between bands are smeared by 0.1 eV, and their lifetimes, which would smooth peaks and dips, are left out.", "A reflectance is a flat surface's at normal incidence, and the colour is that of its mirror reflection in daylight. They and ε are means over polarisations. The film is free-standing and has that mean ε, and the sunlight is AM1.5G. The sphere is far smaller than the wavelength, and a value for a range is a mean over photon energy.", "r²SCAN puts the filled d bands of Ag too high, so any transitions from them begin too low, in a true metal by some tenths of an eV.", "The lowest plasmon is taken as the first energy at which ε₁ rises through zero with an ε₂ under 2, or under 5 if that zero is sharp. The strongest peak of energy loss can lie far higher. Over 8 eV ε₁ often grazes zero, so the plasmon can be many eV wide, and another zero could have counted. Its energy hasn't been tested against measurement."], "caution": "The crystal's structure or ground state is in some doubt; see the notes after the results.", "structure": {"cell": {"a": 10.718, "c": 5.389}, "sites": [["Mg", "4b", 0, 0.5, 0.25], ["Mg", "16k", 0.0776, 0.2222, 0], ["Ag", "4a", 0, 0, 0.25], ["Ag", "8h", 0.167, 0.667, 0]], "relaxed_in": "r²SCAN", "starting_structure": "a calculated one from the Alexandria database"}, "values": {"unscreened_plasma_energy_of_free_electrons_eV": 4.83, "least_unscreened_plasma_energy_over_polarisations_eV": 4.77, "polarisation_of_plasmon_and_onset": "none, as they are those of the mean ε", "lowest_plasmon_eV": 9.99, "interband_onset_eV": null, "reflectance_percent": {"450 nm": 84, "550 nm": 85, "633 nm": 84, "650 nm": 84}, "permittivity_at_633_nm": {"ε1": -31, "ε2": 18}, "interband_ε2": {"0.5 eV": 94, "0.75 eV": 89, "1 eV": 90, "1.25 eV": 66, "1.5 eV": 49, "2 eV": 17, "3 eV": 4.5, "5 eV": 1.0}, "plasmonic_quality_−ε1/ε2_at_633_nm": 1.7, "colour_CIELAB": {"L*": 94, "a*": -1, "b*": 0, "C*": 1}, "sunlight_absorbed_by_an_opaque_piece_percent": 18, "daylight_through_a_10_nm_film_percent": 20, "width_of_hyperbolic_range_eV": 0.0, "absorption_of_a_small_sphere_in_water_um2_per_um3": {"400 to 700 nm": 7.7, "700 to 1350 nm": 1.7}, "mean_interband_ε2_from_800_to_2500_nm": 77}, "ground_state": {"method": "r²SCAN", "program": "dft", "energy_above_hull_meV_per_atom": 18, "magnetic_order": "none"}, "notes_on_the_results": {"notes": ["The free electrons' plasma energy is 4.83 eV (4.9 across c and 4.8 along c). With the transitions between bands, the lowest plasmon lies at 9.99 eV, where the mean ε₁ rises through zero and ε₂, with the free electrons' part, is 0.73.", "The mean ε₂ of the transitions between bands is already over 1 at 0.3 eV, the lowest energy that is looked at, so no onset is given. A clear window, in which it stays under 1 just above the plasmon, is looked for only where the plasmon lies under 5 eV.", "Between 0.5 and 5 eV, a small sphere of it in water absorbs with its most prominent peak at 4.80 eV, where its cross-section for each volume is 479 μm² per μm³ and ε is −3.5 + 1.0i. The sphere's plasmon needs ε₁ near −3.5 and a small ε₂.", "From 0.63 eV to 1.06 eV, ε₁ is negative for one polarisation and positive for another. But to count as hyperbolic it has to be larger in size than ε₂ in both, and no such range is 0.05 eV wide. Within that stretch it comes nearest at 0.94 eV, where ε is −26 + 93i across c and 23 + 85i along c.", "The remaining notes are on the crystal's structure and ground state.", "Learned potentials relaxed some other structures of this formula and put them higher, and DFT didn't calculate them, so one may still be lower."]}, "run_times": {"this_property": ["r²SCAN single point with independent-particle optics (16 atoms, 192 k-points, 199 bands, k·p interpolation between the k-points): 2.4 min on 4 vCPUs (AMD EPYC)."]}}